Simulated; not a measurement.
{"formula": "HfNb2C2", "space_group": "Immm", "property": "electric field gradients and quadrupole couplings", "method": {"name": "r²SCAN", "program": "dft", "known_error": "In our tests on 74 crystals, 83 quadrupole couplings of various elements lay typically 10% from the measured ones, and within 25% four times in five, though small ones can be far off."}, "notes": ["The gradients are for atoms at rest. Vzz is the tensor's principal value of largest size. A coupling is the size of eQVzz/h, for the isotope's tabulated quadrupole moment Q (Stone, IAEA, INDC(NDS)-0833, 2021).", "Spin–orbit coupling is left out, which can move the gradients at and beside Hf. In our tests it moved some heavy elements' by next to nothing, and Bi's in Bi₂Se₃ by over half."], "caution": "Some of these results are doubtful; see the notes after them.", "values": {"sites": {"Hf": {"Vzz_1e21_V_per_m2": 34.1, "asymmetry": 0.07, "isotope": "177Hf", "quadrupole_coupling_size_MHz": 2782, "highest_NQR_line_MHz": 596}, "Nb": {"Vzz_1e21_V_per_m2": -11.4, "asymmetry": 0.37, "Vzz_axis": "along b (towards a neighbouring C)", "isotope": "93Nb", "quadrupole_coupling_size_MHz": 88.2, "highest_NQR_line_MHz": 14.5}, "C": {"Vzz_1e21_V_per_m2": -0.56, "asymmetry": 0.02}}}, "structure": {"cell": {"a": 3.224, "b": 4.368, "c": 9.864}, "sites": [["Hf", "2a", 0, 0, 0], ["Nb", "4i", 0, 0, 0.3148], ["C", "4j", 0.5, 0, 0.1655]], "relaxed_in": "r²SCAN", "starting_structure": "a calculated one from the Alexandria database"}, "ground_state": {"method": "r²SCAN", "program": "dft", "energy_above_hull_meV_per_atom": 45, "magnetic_order": "none"}, "notes_on_the_results": {"notes": ["By Löwdin's projections, Nb's d orbitals hold 4.05 electrons, and dxy + dx²−y² − (dxz + dyz)/2 − dz² is +0.01, with z along the axis of Vzz. These counts move charge from anions to cations, so they compare only between sites with like neighbours, and to about 0.03 electron. A positive imbalance makes Vzz more positive, but uneven p orbitals, which aren't counted, often outweigh it.", "At Hf and C, a coarser mesh of k-points may change the gradient by up to a quarter, or by 0.04 × 10²¹ V/m² where it is small."]}, "run_times": {"this_property": ["r²SCAN single point with electric field gradients (5 atoms, 6,000 k-points): 17 s on 16 vCPUs (AMD EPYC).", "r²SCAN single point with electric field gradients (5 atoms, 3,000 k-points): 25 s on 4 vCPUs (Intel Xeon).", "r²SCAN single point (5 atoms, 1,296 k-points): 13 s on 4 vCPUs (AMD EPYC).", "Together these used 7.1 vCPU-minutes."]}}